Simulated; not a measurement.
{"formula": "VMoCr14", "space_group": "Cmmm", "property": "plasma frequency and Fermi velocity", "method": {"name": "r²SCAN", "program": "The DFT code and BoltzTraP2 26.3.1", "known_error": "In our tests on 28 metals, its plasma frequencies missed the measured ones by 13% in the median and were mostly too high, most of all in the magnets Fe and FeSn, at 1.7 and 2.6 times the measured."}, "notes": ["BoltzTraP2 interpolated the bands from 180 irreducible k-points. The sums over the Fermi surface are at 300 K, without spin–orbit coupling. The plasma frequency is Drude's, unscreened. All electrons are taken to have one mean free path λ, which isn't calculated. Correlations that make electrons heavier are left out.", "These are the figures of the magnetic order that is given, and can change much with that order.", "The remaining notes are on the crystal's structure and ground state.", "r²SCAN puts the magnetic metals Cr, Fe and Co too low in energy beside many of their compounds, so one that has been made can seem unstable, most of all where that element is among its competing phases.", "r²SCAN can give a metal moments that are too large, or that the real one lacks, and can choose the wrong order.", "r²SCAN's large moments on Cr made several metals' volumes over 5% too large in our tests."], "values": {"plasma_frequency_eV": 3.46, "rms_fermi_velocity_1e5_m_per_s": 5.62, "resistivity_times_mean_free_path_1e-16_ohm_m2": 24.1, "lowest_plasma_frequency_eV": 3.22, "highest_plasma_frequency_eV": 3.69, "resistivity_times_mean_free_path_along_best_axis_1e-16_ohm_m2": 20.5, "resistivity_times_mean_free_path_along_worst_axis_1e-16_ohm_m2": 28.7, "spin_polarisation_of_current_percent": -3}, "structure": {"cell": {"a": 5.945, "b": 8.412, "c": 8.414}, "sites": [["V", "2a", 0, 0, 0], ["Mo", "2b", 0.5, 0, 0], ["Cr", "2c", 0.5, 0, 0.5], ["Cr", "2d", 0, 0, 0.5], ["Cr", "4e", 0.25, 0.25, 0], ["Cr", "4f", 0.25, 0.25, 0.5], ["Cr", "8n", 0, 0.2489, 0.2531], ["Cr", "8o", 0.2494, 0, 0.2508]], "relaxed_in": "r²SCAN", "starting_structure": "a calculated one from the Alexandria database"}, "ground_state": {"method": "r²SCAN", "program": "dft", "energy_above_hull_meV_per_atom": 40, "magnetic_order": "ferrimagnetic"}, "notes_on_the_results": {"notes": ["The plasma frequency is 3.69 eV along a, 3.46 along b and 3.22 along c, with a root mean square of 3.46.", "The resistivity times λ is 20.5 × 10⁻¹⁶ Ω m² along a, 24.4 along b and 28.7 along c, with a harmonic mean of 24.1.", "The mean plasma frequency is 2.41 eV for the majority spin and 2.49 eV for the minority spin, which add in squares. In these sums the two spins have 0.08 and 0.11 states per eV and atom, with root-mean-square velocities of 6.12 and 5.25 × 10⁵ m/s. With one relaxation time, the current's spin polarisation is 3%, in favour of the minority spin."]}, "run_times": {"this_property": ["r²SCAN single point with band energies, 3 runs (16 atoms, 968 k-points, spin-polarised): from 37 s (bands at 78 k-points) to 1.9 min (bands at 320 k-points) on 16 vCPUs (AMD EPYC), summing to 3.5 min.", "BoltzTraP2, band interpolation and Boltzmann transport, 2 runs (16 atoms): 9 s (20 bands, 180 irreducible k-points) and 10 s (21 bands, 78 irreducible k-points) on 4 vCPUs (AMD EPYC).", "Together these used 58 vCPU-minutes."]}}